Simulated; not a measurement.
{"formula": "Cs3Ag3Sb2", "space_group": "R-3m", "property": "band gap under pressure", "method": {"name": "r²SCAN+rVV10, from cells of slightly less and more volume with the shape and atoms relaxed, at 0 K", "program": "dft", "known_error": "In our tests of r²SCAN on nine mostly stiff crystals without moments, the gap's dE/d ln V was on average 1.0 eV from the measured one and its dE/dP 7 meV per GPa, though a soft crystal's error per GPa can be many times that."}, "notes": ["The slopes leave out spin–orbit coupling, which can change them.", "The remaining notes are on the crystal's structure and ground state.", "The gap in r²SCAN+rVV10 is typically 20 to 30% too narrow, by our tests."], "caution": "Some of these results are doubtful; see the notes after them.", "structure": {"cell": {"a": 6.603, "c": 23.015}, "sites": [["Cs", "3a", 0, 0, 0], ["Cs", "6c", 0, 0, 0.414], ["Ag", "9d", 0.5, 0, 0.5], ["Sb", "6c", 0, 0, 0.2497]], "relaxed_in": "r²SCAN+rVV10", "starting_structure": "a calculated one, made by putting other elements into a structure from the Materials Project or the Crystallography Open Database and relaxing it with the learned potential PET-OMat"}, "values": {"gap_slope_with_pressure_meV_per_GPa": -83.7, "gap_slope_with_log_volume_eV": 1.66, "least_direct_gap_slope_with_log_volume_eV": 0.09, "hydrostatic_bulk_modulus_GPa": 19.8}, "ground_state": {"method": "r²SCAN+rVV10", "program": "dft", "energy_above_hull_meV_per_atom": 0, "band_gap_eV": 1.48, "band_gap_with_spin_orbit_eV": 1.45, "magnetic_order": "none"}, "notes_on_the_results": {"notes": ["With 2% less and more volume (steps of 0.02 in ln V), and the shape and atoms relaxed, the pressure changes by +0.42 and −0.38 GPa, which is a bulk modulus of 19.8 GPa. Each 1% of volume changes a by 0.37% and c by 0.25%.", "The r²SCAN+rVV10 gap changes by −34 meV when squeezed and by +32 meV when stretched, so dE/d ln V is 1.66 eV and dE/dP is −83.7 meV per GPa.", "The least direct gap changes by −3 meV when squeezed and by +1 meV when stretched, so its dE/d ln V is 0.09 eV and its dE/dP is −4.6 meV per GPa. The two sides differ, so that slope is rough.", "A slope of under 1 eV in the volume is within the method's error, so even its sign is unsure."]}, "run_times": {"this_property": ["r²SCAN+rVV10 relaxation in a fixed cell, 5 runs (8 atoms, 196 k-points): from 7 s (2 steps) to 15 s (4 steps) on 16 vCPUs (Intel Xeon), summing to 50 s.", "r²SCAN+rVV10 single point with band energies, 3 runs (8 atoms, 36 k-points, bands at 28 k-points): 10 to 13 s each on 4 vCPUs (Intel Xeon), summing to 33 s.", "Together these used 16 vCPU-minutes."]}}